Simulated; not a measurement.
{"subject": "Segregation of Sn in place of Cu to the (101)[010] symmetric tilt boundary of CuAl2 (θ phase)", "series": ["Guests in place of Cu at the (101)[010] symmetric tilt boundary of CuAl2 (θ phase), in which the guest changes", "Sn in place of Cu at the grain boundaries of CuAl2 (θ phase), in which the boundary changes"], "method": "Plane-wave PAW r²SCAN, at a cutoff of 450 eV, with no spin–orbit coupling, zero-point energy or entropy. The periodic cell has 168 sites and one guest for every 0.92 nm² of the boundary, 9.8 Å from its images. Its size is fixed, and its second boundary, whose atoms are held, is 13.3 Å away. The learned potential PET-MAD proposed forms at the boundary from 24 starts. r²SCAN relaxed 3 of those forms, mostly the likeliest to be lowest. The perfect crystal, in a cell of 96 sites, was searched likewise. Throughout, the perfect crystal included, the guest replaces one Cu atom. It may prefer another sort of site, which isn't compared here. A guest beside a vacancy wasn't tried, and a large one may lie lower there. Relaxations ran to 0.015 eV/Å, looser than the program's default, on 4 k-points with a Gaussian smearing of 0.25 eV. Each energy is a single point on 23 k-points, at a smearing of 0.15 eV, with a search for lower electronic states, extrapolated to no smearing. In those the program solves a few k-points and interpolates to the rest, which isn't its default, and the search's trials take a coarser mesh. The other cells' meshes are about as dense. The other methods are such single points on r²SCAN's lowest structures, scaled to their own volume of CuAl2: PBEsol (360 eV, lengths × 1.0011) and RPBE (360 eV, lengths × 1.0199). Neighbours are an element's atoms up to 1.25 times as far as its nearest. A Bader charge is left out where the program warned that the basins are ill-defined. A segregation energy is a form's energy less that of the guest's lowest form in the perfect crystal, so a negative one means that the boundary binds it. Whether the guest would dissolve or precipitate isn't tested.", "known_errors": "In our tests on 6 cases in conducting compounds, twice the area moved the lowest segregation energy by 0.03 eV on average (3% of the mean size, and at most 0.05 eV), and the change in the work of separation by 0.02 eV on average (2% of the mean size, and at most 0.03 eV). Harder searches on other potentials found a form over 0.05 eV lower, in the bulk or at the boundary, in 1 of 20 random cases, and on the faces in 1 of 20. The wider cells were of NiAl, RuAl and TiN, the searches were in those, ZrN and TaN, and neither had a silicide or an antisite.", "lab_check": "Too few measurements could be compared to pass or fail our segregation energies in conducting compounds. Against the only one, a loosely measured free energy in NiAl, r²SCAN bound the guest too strongly, by 438% of the measured size.", "clean_boundary": {"method": "r²SCAN", "crystal": "θ phase", "disorientation_deg": 77.37, "energy_J_m2": 0.232, "excess_volume_A": 0.16, "work_of_separation_J_m2": 2.21, "roomiest_hole_radius_A": 1.97, "roomiest_hole_radius_in_the_bulk_A": 1.85, "repeat_in_coincidence_cells": 1, "found_by": "A search of 2,770 trials on interatomic potentials, ranked by the learned PET-MAD, varied the grains' slide, the boundary's number of atoms and its repeat, at the crystal's composition. r²SCAN relaxed the lowest candidates, and this is the lowest of those that ended soundly, or the simplest that ties with it. Another form lies within 3% of its energy."}, "in_the_perfect_crystal": [{"form": "in place of Cu", "r²SCAN": {"site_without_the_guest": {"neighbours": "2 Cu at a mean 2.40 Å and 8 Al at a mean 2.56 Å", "Voronoi_volume_A3": 12.1}, "guest_to_neighbours_A": {"Cu": [2.46, 2.46], "Al": [2.79, 2.79, 2.79, 2.79, 2.79, 2.79, 2.79, 2.79]}, "guest_Voronoi_volume_A3": 15.2, "largest_move_of_the_host_A": 0.24}}], "at_the_boundary": [{"form": "in place of Cu, on the plane", "such_places_per_nm2": 4.34, "r²SCAN": {"site_without_the_guest": {"neighbours": "8 Al at a mean 2.57 Å and 2 Cu at a mean 2.49 Å", "Voronoi_volume_A3": 12.6}, "guest_to_neighbours_A": {"Cu": [2.58, 2.62], "Al": [2.68, 2.73, 2.85, 2.88, 2.88, 2.91, 2.95, 2.96]}, "guest_Voronoi_volume_A3": 17.1, "largest_move_of_the_host_A": 0.54, "segregation_energy_eV": -0.45}}, {"form": "in place of Cu, 2.0 Å from the plane", "such_places_per_nm2": 8.67, "r²SCAN": {"site_without_the_guest": {"neighbours": "8 Al at a mean 2.57 Å and 2 Cu at a mean 2.45 Å", "Voronoi_volume_A3": 12.4}, "guest_off_that_site_A": 0.53, "guest_to_neighbours_A": {"Cu": [2.56, 2.59], "Al": [2.7, 2.74, 2.76, 2.77, 2.87, 3.03, 3.07, 3.12]}, "guest_Voronoi_volume_A3": 17.4, "largest_move_of_the_host_A": 0.69, "segregation_energy_eV": -0.28}}], "lowest_form": {"segregation_energy_eV": {"r²SCAN": -0.45, "PBEsol": -0.27, "RPBE": -0.35}, "agreement": "The methods agree on the sign. In r²SCAN, PBEsol and RPBE the boundary binds the guest. They span 0.18 eV, or 40% of the largest."}, "cohesion": {"method": "The cell is parted at the weakest cut that was found for the clean boundary (others may be as weak) by 13 Å of vacuum, with a dipole correction, and relaxed. The change in the work of separation is the guest's energy on the faces less that in its lowest form at the boundary (Rice and Wang's measure), so a positive one strengthens it and a negative one embrittles it. This is ideal brittle parting, with no plasticity, and it matters only as far as the guest gathers there. r²SCAN relaxed 1 of the potential's forms on the faces.", "lab_check": "Too few measurements could be compared to pass or fail our changes to cohesion in conducting compounds. r²SCAN had the right sign for 0 of 2 guests that mechanical tests find to strengthen NiAl's boundaries, or for 2 of 2 with the guest left where the cut finds it. No other compound was checked.", "with_the_guest_in_its_lowest_form_on_or_just_under_either_face": {"form": "in place of Cu, 0.4 Å beyond the outermost plane of a face that ends in Al and Cu", "r²SCAN": {"site_without_the_guest": {"neighbours": "6 Al at a mean 2.52 Å and 1 Cu at a mean 2.48 Å"}, "guest_off_that_site_A": 0.72, "guest_to_neighbours_A": {"Al": [2.74, 2.78, 2.92, 2.98, 3.0, 3.17], "Cu": [2.92]}, "largest_move_of_the_host_A": 0.9, "guest_Bader_charge_e": -0.8, "change_in_work_function_eV": -0.14, "segregation_energy_eV": -2.24}, "change_in_work_of_separation_eV_per_guest": {"r²SCAN": -1.79, "PBEsol": -1.78, "RPBE": -1.55}, "at_this_coverage": {"r²SCAN": {"J_m2": -0.31, "percent_of_the_clean_work": -14.1}}, "agreement": "The methods agree on the sign. In r²SCAN, PBEsol and RPBE it lowers the work of separation of the boundary. They span 0.24 eV, or 13% of the largest."}, "with_the_guest_left_where_that_cut_finds_it": "the same form"}, "structure": {"about": "The lowest form at the boundary, relaxed in r²SCAN, in Å, from the guest outwards. The boundary is normal to z.", "cell": [[9.002, -3.842, 0.0], [6.001, 7.685, 0.0], [0.0, 0.0, 26.559]], "atoms": "Sn 0.00 0.00 0.00; Cu 0.07 -1.65 -1.98; Cu 0.13 -1.66 2.03; Al -1.00 2.48 0.14; Al 2.53 1.02 0.05; Al 1.14 0.66 -2.53; Al -2.18 -0.46 1.82; Al -2.24 -0.49 -1.74; Al 1.16 0.67 2.59; Al 2.29 -1.77 0.53; Al -0.68 -2.88 0.02; Al -3.69 1.08 0.05; Cu -2.82 2.12 -1.92; Al 1.05 3.58 -1.51; Cu -2.81 2.13 2.02; Al 1.08 3.59 1.63; Al -0.84 2.13 -3.50; Al -0.81 2.13 3.57; Cu 3.17 2.16 -1.96; Cu 3.16 2.17 2.07; Al -3.97 -1.83 0.08; Al -0.80 -0.86 -4.22; Al 1.31 -3.85 -1.64; Al -0.78 -0.85 4.28; Al -1.95 -3.21 2.42; Al -1.99 -3.24 -2.37; Al 2.18 -1.71 -3.52; Al 4.18 -0.21 -1.71; Al 2.19 -1.71 3.59; Al 4.18 -0.23 1.82; Al 1.14 -4.07 1.74; Cu -3.01 3.73 0.03; Cu 3.13 3.63 0.03; Cu -2.87 0.63 -3.85; Cu -2.85 0.64 3.93; Cu 0.14 -3.23 -3.81; Cu 3.19 0.63 -3.86; Cu 0.15 -3.21 3.91; Cu 3.21 0.64 3.97; Al -1.94 4.43 -2.34; Al -1.02 5.28 0.04; Al -1.92 4.44 2.43; Al -4.95 0.66 -2.34; Al -4.93 0.63 2.44; Al -3.88 -1.72 -3.57; Al 1.12 0.62 -5.40; Al -3.84 -1.73 3.63; Al 2.19 2.97 -4.17; Al 5.14 2.12 0.43; Al 1.13 0.62 5.47; Al 2.20 2.99 4.27; Cu -5.84 -0.13 0.06; Cu 0.14 4.46 -3.78; Cu 0.16 4.47 3.89; Cu -5.82 -1.69 -1.91; Cu -5.81 -1.70 2.01; Cu 0.15 2.97 -5.69; Cu -2.86 -0.89 -5.71; Cu 0.16 2.97 5.77; Cu -2.84 -0.88 5.79; Al -1.90 1.47 -6.05; Al -1.89 -3.23 -5.37; Al -1.88 1.46 6.13; Cu 3.15 -0.89 -5.71; Al 1.10 -2.39 -6.04; Al -1.87 -3.21 5.45; Al 5.21 2.11 -3.51; Cu 3.16 -0.89 5.80; Al 1.12 -2.38 6.12; Al 5.22 2.13 3.58; Al 2.19 -4.73 -4.17; Al 2.21 -4.72 4.26; Al 5.21 -0.89 -4.22; Al 5.23 -0.88 4.31; Al -1.89 4.46 -5.36; Al -1.87 4.47 5.44; Al -4.92 0.60 -5.37; Al -0.81 -0.89 -7.22; Al -4.89 0.61 5.45; Al -0.80 -0.89 7.31; Cu 0.15 -4.73 -5.70; Cu 0.16 -4.72 5.78; Al 4.11 1.46 -6.06; Al 4.12 1.47 6.15; Cu 0.15 1.46 -7.56; Cu 0.16 1.46 7.64; Al 2.19 2.95 -7.22; Al -4.92 -2.39 -6.06; Al 2.20 2.96 7.30; Al -4.89 -2.38 6.13; Al 2.20 -0.04 -7.91; Al 2.20 -0.05 7.99; Cu -2.86 -2.39 -7.57; Cu -2.84 -2.39 7.65; Cu 3.15 -2.40 -7.57; Cu 3.16 -2.40 7.65; Al -3.81 -0.04 -7.91; Al -0.81 3.80 -7.90; Al -0.81 -3.89 -7.90; Al -3.80 -0.05 7.99; Al -0.80 3.80 7.98; Al -0.80 -3.89 7.98; Al 2.19 -4.73 -7.23; Al 5.19 -0.89 -7.24; Al 2.20 -4.73 7.30; Al 5.21 -0.89 7.32; Al -1.90 1.45 -9.08; Cu 0.14 -0.04 -9.44; Al 1.10 -2.39 -9.08; Al -1.89 1.46 9.15; Cu 0.15 -0.04 9.52; Al 1.11 -2.39 9.16; Cu 6.15 1.45 -7.57; Cu 6.16 1.45 7.64; Al -1.89 -1.55 -9.76; Al 4.11 1.45 -9.08; Al 1.11 2.29 -9.75; Al -1.89 -1.55 9.83; Al 4.11 1.45 9.16; Al 1.11 2.29 9.83; Cu -2.85 3.80 -9.45; Al -4.90 -2.39 -9.08; Cu -2.86 -3.89 -9.44; Cu -2.85 3.80 9.52; Al -4.89 -2.39 9.16; Cu -2.85 -3.89 9.52; Al 4.11 -1.55 -9.76; Al 4.11 -1.55 9.84; Al 2.24 -0.04 -10.88; Cu -5.86 -0.04 -9.45; Cu -5.85 -0.05 9.52; Al 2.25 -0.05 10.96; Al 1.11 -5.39 -9.76; Al 1.11 -5.39 9.84; Cu 0.11 -1.58 -11.29; Cu 0.11 -1.58 11.36; Al -3.76 -0.04 -10.89; Al -0.75 3.80 -10.88; Al -0.76 -3.89 -10.89; Al -3.75 -0.05 10.96; Al -0.75 3.79 10.96; Al -0.75 -3.89 10.96; Al -0.79 0.82 -11.67; Al -0.79 0.82 11.75; Cu -2.89 2.26 -11.29; Cu 3.11 2.26 -11.29; Cu -2.89 2.26 11.36; Cu 3.11 2.26 11.36; Al 2.21 -3.02 -11.67; Al 2.21 -3.02 11.75; Al -3.79 -3.02 -11.67; Al -3.79 -3.02 11.75; Al 5.21 0.82 -11.67; Cu -5.89 -1.58 -11.29; Al 5.21 0.82 11.75; Cu -5.89 -1.58 11.36; Al 1.15 -0.67 -13.24; Al -1.78 -1.53 -13.24; Al 1.22 2.31 -13.24; Cu -2.81 0.72 -13.24; Cu 0.19 -3.12 -13.24; Cu 3.19 0.72 -13.24; Al -1.85 3.18 -13.24; Al 4.23 -1.53 -13.24; Cu 0.19 4.56 -13.24; Al -4.85 -0.67 -13.24; Al 4.15 3.18 -13.24; Al 1.23 -5.38 -13.24"}, "run_times": ["relaxations with the learned potential PET-MAD, which propose the guest's sites, 3 runs (96 to 168 atoms): 72 to 172 s each on 16 vCPUs (AMD EPYC, Intel Xeon).", "r²SCAN relaxation, 12 runs (96 to 168 atoms): 84 to 540 s each on 8 vCPUs (AMD EPYC, Intel Xeon).", "r²SCAN single point, with a search for lower electronic states, in the DFT code, 2 runs (96 atoms): 375 to 402 s each on 8 vCPUs (AMD EPYC).", "PBEsol stresses of the perfect crystal, for its lattice, in the DFT code (6 atoms): 51 s on 16 vCPUs (AMD EPYC).", "PBEsol single point, with a search for lower electronic states, in the DFT code, 2 runs (96 atoms): 158 to 172 s each on 8 vCPUs (AMD EPYC, Intel Xeon).", "RPBE stresses of the perfect crystal, for its lattice, in the DFT code (6 atoms): 49 s on 16 vCPUs (AMD EPYC).", "RPBE single point, with a search for lower electronic states, in the DFT code, 2 runs (96 atoms): 138 to 148 s each on 8 vCPUs (AMD EPYC).", "r²SCAN single point, with a search for lower electronic states, in the DFT code, 5 runs (168 atoms): 26 to 51 s each on one H200.", "PBEsol single point, with a search for lower electronic states, in the DFT code, 4 runs (168 atoms): 16 to 27 s each on one H200.", "RPBE single point, with a search for lower electronic states, in the DFT code, 4 runs (168 atoms): 18 to 35 s each on one H200."]}